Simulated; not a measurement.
{"formula": "Ti3Mn2In", "space_group": "P4/mmm", "property": "Bader charges", "method": {"name": "r²SCAN, with Bader's analysis of the density", "program": "our DFT code", "known_error": "In our tests on over 100 crystals, our DFT code's and VASP's mean charges of an element differed by 0.01 e in the median, and by about 0.3 e at most, in perchlorates, where our DFT code's match a calculation with all the electrons."}, "notes": ["Sites are numbered by element in the order of the structure's list, and are given only where an element's atoms differ by 0.05 e or more.", "A Bader charge is not an oxidation state: in a salt it's usually smaller, and in an alloy it also counts how the atoms share the space.", "Our own script averages the atoms' charges, and gives any maximum of the density on a bond between two like atoms of a non-metal or metalloid to those atoms.", "Electrons between the atoms, as in an electride, count as an atom's unless the density has a maximum there."], "values": {"mean_charges_e": {"Ti": 1.11, "Mn": -1.28, "In": -0.79}, "charges_of_unlike_sites_e": {"Ti1": 1.24, "Ti2": 1.05}, "mean_basin_volumes_Å3": {"Ti": 10.8, "Mn": 17.3, "In": 23.1}}, "structure": {"cell": {"a": 3.057, "c": 9.637}, "sites": [["Ti", "1a", 0, 0, 0], ["Ti", "2g", 0, 0, 0.2916], ["Mn", "2h", 0.5, 0.5, 0.1591], ["In", "1d", 0.5, 0.5, 0.5]], "relaxed_in": "r²SCAN", "starting_structure": "a calculated one from the Open Quantum Materials Database"}, "ground_state": {"method": "r²SCAN", "program": "our DFT code", "energy_above_hull_meV_per_atom": 46, "magnetic_order": "none"}, "run_times": {"this_property": ["Our DFT code, r²SCAN single point with Bader charges (6 atoms, 972 k-points): 19 s on 4 vCPUs (AMD EPYC)."]}}